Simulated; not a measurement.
{"formula": "Na2ThSnSe4", "space_group": "P2/m", "property": "refractive index and optical absorption", "method": {"name": "r²SCAN+rVV10 by independent particles, moved to HSE06's gap, without excitons, local fields, phonons or spin–orbit coupling", "program": "dft", "known_error": "In our tests on 54 crystals with direct gaps over 1.2 eV, it missed the refractive index measured below the gap by 3% on average, while Abbe numbers were about a quarter too high, and absorption near the edge was often only half the measured."}, "notes": ["The onsets share the error of HSE06's gap. In our tests on 150 semiconductors to which it gave 1 to 4 eV, HSE06 missed the measured gap by 0.3 eV on average, and was up to about 1 eV too narrow in ionic ones.", "Coordinates of k are in the reciprocal axes of the conventional cell.", "The remaining notes are on the crystal's structure and ground state.", "The gap in r²SCAN+rVV10 is typically 20 to 30% too narrow, by our tests."], "caution": "Some of these results are doubtful; see the notes after them.", "values": {"refractive_index_at_long_wavelengths": 2.71, "electronic_permittivity": 7.32, "refractive_index_at_589_nm": 3.06, "refractive_index_at_589_nm_by_polarisation": {"nearly perpendicular to the bc plane": 2.73, "along b": 3.12, "at 4° from c": 3.29}, "birefringence_at_long_wavelengths": 0.342, "birefringence_at_589_nm": 0.553, "abbe_number": null, "onset_of_direct_absorption_at_1_per_μm_eV": 2.42, "onset_above_band_gap_eV": 0.89, "onset_of_direct_absorption_at_10_per_μm_eV": 2.72, "direct_absorption_at_589_nm_per_μm": 0.14, "efficiency_of_an_ideal_solar_cell_0.5_μm_thick_by_direct_absorption_percent": 9.8}, "structure": {"cell": {"a": 7.192, "b": 4.272, "c": 7.459, "beta": 109.41}, "sites": [["Na", "1a", 0, 0, 0], ["Na", "1f", 0, 0.5, 0.5], ["Th", "1e", 0.5, 0.5, 0], ["Sn", "1g", 0.5, 0, 0.5], ["Se", "2m", 0.2619, 0, 0.7608], ["Se", "2n", 0.2618, 0.5, 0.2427]], "relaxed_in": "r²SCAN+rVV10", "starting_structure": "a calculated one from the Alexandria database"}, "ground_state": {"method": "r²SCAN+rVV10", "program": "dft", "energy_above_hull_meV_per_atom": 32, "magnetic_order": "none"}, "notes_on_the_results": {"notes": ["Every transition is moved up by 0.27 eV, which makes the least direct gap 1.73 eV, as in HSE06. The band gap in HSE06 is 1.54 eV, and without phonons nothing is absorbed between the two.", "The transition across r²SCAN+rVV10's least direct gap, at the zone-boundary point k = (0.5, 0, −0.5), is forbidden or nearly so: its Kane energy 2|p|²/m is under 0.01 eV. The first transition at that point whose mean Kane energy is 1 eV or more lies 1.28 eV higher.", "Direct absorption that is under 1 per μm, but can still matter in a thick piece, begins at the least direct gap of 1.73 eV.", "Some polarisation reaches 1 per μm at 2.40 eV, and at 2.65 eV all of them do, a spread of 0.25 eV. The first polarisation lies along b and the last at 13° from a, 90° apart.", "Up to 9 eV, the mean ε₂, smoothed by 0.1 eV, has peaks of 12 at 4.2 eV and 5.8 at 7.4 eV.", "Light of 589 nm lies above the direct gap, so the index there is the real part of a complex one, which we haven't tested and which can change fast with the wavelength. The mean index rises by 0.4480 from 656 to 486 nm, for an Abbe number of 4.6, which doesn't count, since the crystal absorbs at or near those wavelengths.", "Sunlight (AM1.5G) offers 27.8 mA/cm² above the band gap of 1.54 eV, of which a film 500 nm thick on a mirror, with no reflection at its front, absorbs 8.8 by direct transitions. With only the radiative loss of a perfect absorber with that gap, a film's efficiency would be 9.8%."]}, "run_times": {"this_property": ["HSE06 single point with band energies (8 atoms, 80 k-points, bands at 4 k-points): 30 s on 16 vCPUs (Intel Xeon).", "r²SCAN+rVV10 single point with independent-particle optics (8 atoms, 80 k-points, 106 bands, k·p interpolation between the k-points): 91 s on 4 vCPUs (Intel Xeon).", "r²SCAN+rVV10 single point with independent-particle optics (8 atoms, 80 k-points, 1 k-point for the optics, 25 empty bands): 39 s on 4 vCPUs (Intel Xeon).", "Together these used 17 vCPU-minutes."]}}